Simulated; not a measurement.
{"formula": "Na2Ga2Te3S", "space_group": "C2", "property": "spin–orbit splittings at the band edges", "method": {"name": "r²SCAN with spin–orbit coupling", "program": "dft", "known_error": "In our tests on 11 semiconductors with no atom heavier than tellurium, r²SCAN's split-off energies were typically 5% under the measured ones (in Carrier and Wei, arXiv:cond-mat/0403409), while its gaps are usually too narrow, and its spin splittings have had only one test against measurement (Sakano et al., arXiv:1205.3005)."}, "notes": ["The bands, and so the gap, were made self-consistent with spin–orbit coupling, with no atom moved.", "Coordinates of k are in the reciprocal axes of the conventional cell.", "The remaining notes are on the crystal's structure and ground state.", "The gap in r²SCAN+rVV10 is typically 20 to 30% too narrow, by our tests.", "With spin–orbit coupling a gap in r²SCAN+rVV10 is usually too narrow, so it needn't be nearer the real one than the gap without."], "caution": "Some of these results are doubtful; see the notes after them.", "structure": {"cell": {"a": 11.652, "b": 7.056, "c": 6.863, "beta": 122.41}, "sites": [["Na", "4c", 0.0916, 0, 0.8265], ["Ga", "4c", 0.1191, 0.5422, 0.384], ["Te", "2a", 0, 0.3455, 0], ["Te", "4c", 0.2484, 0.2881, 0.7056], ["S", "2b", 0, 0.7151, 0.5]], "relaxed_in": "r²SCAN+rVV10", "starting_structure": "a calculated one from the Open Quantum Materials Database"}, "values": {"r²SCAN_gap_without_the_coupling_eV": 2.27, "r²SCAN_gap_with_the_coupling_eV": 2.16, "valence_top_at": "near k = (0, 0, 0.02)", "conduction_bottom_at": "near k = (0.02, 0, 0)", "valence_spin_splitting_meV": 13, "valence_spin_splitting_coefficient_α_eV_Å": 0.3, "conduction_spin_splitting_meV": 7, "conduction_spin_splitting_coefficient_α_eV_Å": 0.27}, "ground_state": {"method": "r²SCAN+rVV10", "program": "dft", "energy_above_hull_meV_per_atom": 22, "magnetic_order": "none"}, "notes_on_the_results": {"notes": ["Without the coupling, the valence edge at Γ has three levels within 614 meV. With it, the second pair of levels there lies 454 meV lower than the first, and the third 1.03 eV lower. The closest fit to one threefold level has a split-off energy of 680 meV. That doesn't count as a value, since levels so far apart may be unrelated, and fit by chance.", "Without the coupling, the conduction edge isn't a threefold level that lies clear of the other bands, so it gets no split-off energy.", "Spins at the valence edge: the band's two branches lie 13 meV apart. The edge lies 0.023 Å⁻¹ from Γ, where time reversal makes them meet, and 2.5 meV higher than the band there. Near Γ they part by 2αk, with a linear coefficient α of 0.30 eV Å roughly along [1 0 2], 0.23 along [0 1 0], and 0.07 at right angles to both. The spins mix Rashba's pattern with Dresselhaus's. Their component along any one axis makes up at most 58% of their squared length, with each direction of k weighted by its splitting squared. Rashba's pattern makes up 31% of the spins' squared length, with the same weights.", "Spins at the conduction edge: the band's two branches lie 7.1 meV apart. The edge lies 0.013 Å⁻¹ from Γ, where time reversal makes them meet, and 1.0 meV lower than the band there. Near Γ they part by 2αk, with a linear coefficient α of 0.27 eV Å along [1 0 1], 0.13 roughly along [0 0 1], and next to nothing at right angles to both. The spins circle round the point at right angles to k, in Rashba's pattern. Their component along any one axis makes up at most 79% of their squared length, with each direction of k weighted by its splitting squared. Rashba's pattern makes up 90% of the spins' squared length, with the same weights."]}, "run_times": {"this_property": ["r²SCAN single point, 2 runs (8 atoms): 16 s (48 k-points) and 34 s (180 k-points) on 4 vCPUs (Intel Xeon).", "r²SCAN single point with band energies, 2 runs (8 atoms, 48 k-points): 15 s (bands at 5 k-points) and 37 s (bands at 68 k-points) on 4 vCPUs (Intel Xeon).", "r²SCAN+SOC single point with band energies (8 atoms, 48 k-points, with a search for the band edges over many further k-points): 35 s on 16 vCPUs (Intel Xeon).", "Together these used 16 vCPU-minutes."]}}